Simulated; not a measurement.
{"formula": "Sr3Pt2Au2Ge4", "space_group": "Immm", "property": "plasma frequency and Fermi velocity", "method": {"name": "r²SCAN", "program": "The DFT code and BoltzTraP2 26.3.1", "known_error": "In our tests on 28 metals, its plasma frequencies missed the measured ones by 13% in the median and were mostly too high, most of all in the magnets Fe and FeSn, at 1.7 and 2.6 times the measured."}, "notes": ["BoltzTraP2 interpolated the bands from 1013 irreducible k-points. The sums over the Fermi surface are at 300 K, without spin–orbit coupling. The plasma frequency is Drude's, unscreened. All electrons are taken to have one mean free path λ, which isn't calculated. Correlations that make electrons heavier are left out."], "structure": {"cell": {"a": 4.498, "b": 4.469, "c": 24.913}, "sites": [["Sr", "2a", 0, 0, 0], ["Sr", "4j", 0.5, 0, 0.3512], ["Pt", "4i", 0, 0, 0.2481], ["Au", "4j", 0.5, 0, 0.0991], ["Ge", "4i", 0, 0, 0.4504], ["Ge", "4j", 0.5, 0, 0.2029]], "relaxed_in": "r²SCAN", "starting_structure": "a calculated one from the Open Quantum Materials Database"}, "values": {"plasma_frequency_eV": 3.87, "rms_fermi_velocity_1e5_m_per_s": 5.26, "resistivity_times_mean_free_path_1e-16_ohm_m2": 18.4, "lowest_plasma_frequency_eV": 1.96, "highest_plasma_frequency_eV": 4.6, "resistivity_times_mean_free_path_along_best_axis_1e-16_ohm_m2": 13.0, "resistivity_times_mean_free_path_along_worst_axis_1e-16_ohm_m2": 69.8}, "ground_state": {"method": "r²SCAN", "program": "dft", "energy_above_hull_meV_per_atom": 15, "magnetic_order": "none"}, "notes_on_the_results": {"notes": ["The plasma frequency is 4.60 eV along a, 4.47 along b and 1.96 along c, with a root mean square of 3.87. On their own k-mesh, these sums have 0.47 states per eV and atom at the Fermi level.", "The resistivity times λ is 13.0 × 10⁻¹⁶ Ω m² along a, 14.0 along b and 69.8 along c, with a harmonic mean of 18.4."]}, "run_times": {"this_property": ["r²SCAN single point with band energies, 7 runs (11 atoms, 200 k-points): from 10 s (bands at 67 k-points) to 38 s (bands at 1,013 k-points) on 16 vCPUs (AMD EPYC), summing to 2.5 min.", "BoltzTraP2, band interpolation and Boltzmann transport, 4 runs (11 atoms, 7 bands): from 3 s (67 irreducible k-points) to 7 s (1,013 irreducible k-points) on 4 vCPUs (Intel Xeon), summing to 19 s.", "Together these used 41 vCPU-minutes."]}}